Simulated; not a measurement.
{"formula": "Mg(OH)2", "space_group": "P-3m1", "property": "one free layer's structure and bands, and the energy to peel it off the crystal", "method": {"name": "r²SCAN+rVV10, with HSE06 for the gap that is marked so", "program": "dft", "known_error": "In our tests its exfoliation energies lay within the wide scatter of measurements for three crystals and 35% under the one measurement for a fourth, the gaps of 11 monolayers were on average a fifth narrower than tunnelling spectra give on a substrate (which itself narrows them), and the ionisation energies of three dichalcogenides were within 0.15 eV of the usual values on a substrate, so that with the narrow gaps their affinities came out 0.4 to 0.6 eV too large, while wide-gap BN's ionisation energy was 1.5 eV too small. Those tests were all without HSE06."}, "notes": ["The layer's values leave out spin–orbit coupling.", "The shortest contact between the crystal's layers is H–H.", "The layer was relaxed with about 14 Å of vacuum between its images, keeping its symmetry, and wasn't tested for distortions or unstable vibrations. Its cell is converged to about 0.3% by its stress, with any steps made between relaxations in fixed cells.", "The space group and the ground state are the bulk crystal's, as are the sizes of the errors in the later notes, though their warnings about the method hold for the layer too.", "The remaining notes are on the crystal's structure and ground state.", "The gap in r²SCAN+rVV10 is typically 20 to 30% too narrow, by our tests."], "caution": "Some of these results are doubtful; see the notes after them.", "values": {"exfoliation_energy_meV_per_Å2": 35.2, "exfoliation_energy_meV_per_atom": 60, "layer_band_gap_eV": 4.06, "layer_gap_is_direct": true, "layer_valence_top_at": "Γ", "layer_conduction_bottom_at": "Γ", "layer_band_gap_hse06_eV": 4.79, "layer_ionisation_energy_eV": 4.8, "layer_electron_affinity_eV": 0.74, "layer_magnetic_order": "none", "layer_thickness_between_outermost_nuclei_Å": 3.97, "layer_strain_when_freed_percent": -0.2, "layer_spacing_in_the_crystal_Å": 4.61, "shortest_contact_between_layers_Å": 1.91}, "structure": {"free_layer": {"layer_group_in_its_standard_setting": "p-3m1", "cell": {"a": 3.128, "b": 3.128, "gamma": 120.0}, "columns": ["element", "x", "y", "height_Å"], "atoms": [["Mg", 0.0, 0.0, 0.0], ["O", 0.3333, 0.6667, -1.03], ["O", 0.6667, 0.3333, 1.03], ["H", 0.3333, 0.6667, -1.986], ["H", 0.6667, 0.3333, 1.986]], "relaxed_in": "r²SCAN+rVV10"}, "bulk_crystal": {"cell": {"a": 3.134, "c": 4.612}, "sites": [["Mg", "1a", 0, 0, 0], ["O", "2d", "1/3", "2/3", 0.2249], ["H", "2d", "1/3", "2/3", 0.4333]], "relaxed_in": "r²SCAN+rVV10", "starting_structure": "a measured one from the Crystallography Open Database"}}, "ground_state": {"method": "r²SCAN+rVV10", "program": "dft", "energy_above_hull_meV_per_atom": 0, "magnetic_order": "none"}, "notes_on_the_results": {"notes": ["In our tests on Mg(OH)₂ and LiOH, two hydroxides whose layers, like these, form no hydrogen bonds, r²SCAN+rVV10 gave about twice the RPA's exfoliation energy.", "Where the edges lie is less sure than the gap, since other valleys may come close.", "In HSE06, by the DFT code, at the same positions and without spin–orbit coupling, the layer's gap is 4.79 eV, direct or nearly so. The crystal's gap in HSE06 is 6.45 eV.", "The lowest empty level lies so near the vacuum's that it may be a diffuse state, which spreads out from the layer's faces. Its depth, and so the gap and the affinity, can depend much on the functional.", "The remaining notes are on the crystal's structure and ground state.", "Learned potentials relaxed some other structures of this formula and put them higher, and DFT didn't calculate them, so one may still be lower."]}, "run_times": {"this_property": ["r²SCAN+rVV10 single point, 7 runs (5 atoms): from 3 s to 10 s (both of those: 384 k-points) on 4 vCPUs (Intel Xeon), summing to 47 s.", "r²SCAN+rVV10 relaxation in a fixed cell, 4 runs (5 atoms): from 3 s (64 k-points, cell with vacuum, 3 steps) to 12 s (64 k-points, cell with vacuum, 4 steps) on 4 vCPUs (Intel Xeon), summing to 29 s.", "r²SCAN+rVV10 single point with band energies, 2 runs (5 atoms, 64 k-points, cell with vacuum): 5 s (bands at 8 k-points) and 10 s (bands at 71 k-points) on 4 vCPUs (Intel Xeon).", "HSE06 single point with band energies (5 atoms, 36 k-points, bands at 1 k-point, cell with vacuum): 11 s on 16 vCPUs (Intel Xeon).", "HSE06 single point (5 atoms, 144 k-points): 13 s on 16 vCPUs (Intel Xeon).", "Together these used 12 vCPU-minutes."]}}